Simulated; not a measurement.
{"formula": "Bi2ZnB2O7", "space_group": "Pba2", "property": "formation and cohesive energy", "units": {"formation energy": "eV per atom", "cohesive energy": "eV per atom"}, "notes": ["The measured volume is a single paper's, mostly at room temperature, and other papers' can differ from it by 1 or 2%.", "These energies are for 0 K, without zero-point motion, and without spin–orbit coupling unless their method names it.", "The starting structure is a measured one from the Crystallography Open Database, with 48 atoms in the primitive cell.", "A method without structure_from relaxed the crystal itself. Its time sums all of its runs on this crystal, with any search of magnetic orders. A method with structure_from starts from that ground state, whose runs its time leaves out, and so does one with relaxed_again_from, which then relaxes the crystal by its own method. Runs on elements and free atoms, which many crystals share, are mostly left out too. Machines differ, so like runs' times can differ severalfold. K-points are counted before symmetry."], "calculated": {"the local density approximation": [{"method": "LDA", "program": "our DFT code", "notes": ["Its PAW files were made for PBE, and in tests two programs' LDA formation energies typically differed by 0.01 eV per atom, and by 0.02 in oxides."], "values": {"formation energy": -2.081}, "volume_above_measured_percent": -4.0, "vCPU_hours": 1.6, "longest_run": "Our DFT code, LDA relaxation (48 atoms, 24 k-points, 9 steps): 2.3 min on 16 vCPUs (Intel Xeon)"}], "GGAs": [{"method": "BLYP", "program": "our DFT code", "values": {"formation energy": -1.841}, "volume_above_measured_percent": 7.6, "vCPU_hours": 1.7, "longest_run": "Our DFT code, BLYP relaxation (48 atoms, 16 k-points, 13 steps): 3.1 min on 16 vCPUs (Intel Xeon)"}, {"method": "PBE", "program": "VASP 6.6.1", "values": {"formation energy": -1.777}, "volume_above_measured_percent": 3.8}, {"method": "PBE", "program": "our DFT code", "values": {"formation energy": -1.78}, "volume_above_measured_percent": 3.8, "vCPU_hours": 2.2, "longest_run": "Our DFT code, PBE relaxation (48 atoms, 16 k-points, 11 steps): 4.1 min on 16 vCPUs (Intel Xeon)"}, {"method": "PBEsol", "program": "our DFT code", "values": {"formation energy": -1.85}, "volume_above_measured_percent": -0.6, "vCPU_hours": 1.4, "longest_run": "Our DFT code, PBEsol relaxation (48 atoms, 16 k-points, 10 steps): 2.4 min on 16 vCPUs (Intel Xeon)"}, {"method": "PBEsol", "program": "VASP 6.6.1", "values": {"formation energy": -1.85}, "volume_above_measured_percent": -0.6}, {"method": "revPBE", "program": "our DFT code", "values": {"formation energy": -1.648}, "volume_above_measured_percent": 6.7, "vCPU_hours": 1.8, "longest_run": "Our DFT code, revPBE relaxation (48 atoms, 16 k-points, 12 steps): 2.8 min on 16 vCPUs (Intel Xeon)"}, {"method": "RPBE", "program": "our DFT code", "values": {"formation energy": -1.641}, "volume_above_measured_percent": 7.9, "vCPU_hours": 2.9, "longest_run": "Our DFT code, RPBE relaxation (48 atoms, 16 k-points, 15 steps): 8.2 min on 16 vCPUs (Intel Xeon)"}], "GGAs with dispersion forces": [{"method": "BEEF-vdW", "program": "VASP 6.6.1", "values": {"formation energy": -1.796}, "volume_above_measured_percent": 4.9}, {"method": "optB86b-vdW", "program": "VASP 6.6.1", "values": {"formation energy": -1.921}, "volume_above_measured_percent": 0.7}, {"method": "optB88-vdW", "program": "VASP 6.6.1", "values": {"formation energy": -1.982}, "volume_above_measured_percent": 1.7}, {"method": "PBE+D3", "program": "our DFT code", "values": {"formation energy": -1.83}, "volume_above_measured_percent": 1.0, "vCPU_hours": 1.4, "longest_run": "Our DFT code, PBE+D3 relaxation (48 atoms, 16 k-points, 12 steps): 2.5 min on 16 vCPUs (Intel Xeon)"}, {"method": "rev-vdW-DF2", "program": "VASP 6.6.1", "values": {"formation energy": -1.913}, "volume_above_measured_percent": 1.1}, {"method": "revPBE+D3", "program": "our DFT code", "values": {"formation energy": -1.749}, "volume_above_measured_percent": 1.0, "vCPU_hours": 2.3, "longest_run": "Our DFT code, revPBE+D3 relaxation (48 atoms, 16 k-points, 12 steps): 4.3 min on 16 vCPUs (Intel Xeon)"}, {"method": "rVV10", "program": "VASP 6.6.1", "values": {"formation energy": -1.934}, "volume_above_measured_percent": 3.3}, {"method": "vdW-DF-cx", "program": "VASP 6.6.1", "values": {"formation energy": -1.872}, "volume_above_measured_percent": -0.2}, {"method": "vdW-DF2", "program": "VASP 6.6.1", "values": {"formation energy": -1.987}, "volume_above_measured_percent": 8.1}, {"method": "vdW-DF3-opt2", "program": "VASP 6.6.1", "values": {"formation energy": -1.943}, "volume_above_measured_percent": 0.6}], "meta-GGAs": [{"method": "LAK", "program": "VASP 6.6.1", "values": {"formation energy": -1.953}, "volume_above_measured_percent": 3.6}, {"method": "MS2", "program": "VASP 6.6.1", "values": {"formation energy": -1.8}, "volume_above_measured_percent": -0.6}, {"method": "revTPSS", "program": "VASP 6.6.1", "notes": ["In our tests this functional took one or more elements, which it isn't run on, to energies that seem too low by over 0.1 eV per atom. A compound could do the same."], "values": {"formation energy": -1.784}, "volume_above_measured_percent": 0.7}, {"method": "r²SCAN", "program": "our DFT code", "values": {"formation energy": -1.937, "cohesive energy": 5.13}, "volume_above_measured_percent": 0.4, "vCPU_hours": 1.7, "longest_run": "Our DFT code, r²SCAN relaxation (48 atoms, 16 k-points, 9 steps): 2.9 min on 16 vCPUs (AMD EPYC)"}, {"method": "r²SCAN", "program": "VASP 6.6.1", "values": {"formation energy": -1.931, "cohesive energy": 5.09}, "volume_above_measured_percent": 0.5}, {"method": "r²SCAN", "program": "ABINIT 10.8.3", "notes": ["With this program's PAW files, the formation energies of some oxides, nitrides and fluorides lay 0.04 to 0.07 eV per atom from another program's in tests."], "values": {"formation energy": -1.928}, "volume_above_measured_percent": 0.6}, {"method": "r²SCAN+D3", "program": "our DFT code", "values": {"formation energy": -1.963}, "volume_above_measured_percent": -0.8, "vCPU_hours": 2.3, "longest_run": "Our DFT code, r²SCAN+D3 relaxation (48 atoms, 16 k-points, 9 steps): 5.3 min on 16 vCPUs (Intel Xeon)"}, {"method": "r²SCAN+D4", "program": "our DFT code", "values": {"formation energy": -1.976}, "volume_above_measured_percent": -0.5, "vCPU_hours": 1.2, "longest_run": "Our DFT code, r²SCAN+D4 relaxation (48 atoms, 16 k-points, 10 steps): 84 s on 16 vCPUs (AMD EPYC)"}, {"method": "r²SCAN+rVV10", "program": "our DFT code", "values": {"formation energy": -1.986, "cohesive energy": 5.26}, "volume_above_measured_percent": -1.0, "vCPU_hours": 1.5, "longest_run": "Our DFT code, r²SCAN+rVV10 relaxation (48 atoms, 16 k-points, 9 steps): 2.0 min on 16 vCPUs (AMD EPYC)"}, {"method": "SCAN", "program": "VASP 6.6.1", "values": {"formation energy": -1.879}, "volume_above_measured_percent": -0.3}, {"method": "r²SCAN+rVV10, corrected for spin–orbit coupling", "program": "our DFT code", "structure_from": "r²SCAN+rVV10", "spin_orbit_shift_from": {"formation energy": "r²SCAN+rVV10+SOC in our DFT code"}, "values": {"formation energy": -1.908}, "vCPU_hours": 1.8, "longest_run": "Our DFT code, r²SCAN+rVV10+SOC single point with band energies (48 atoms, 12 k-points, bands at 15 k-points): 6.9 min on 16 vCPUs (AMD EPYC)"}, {"method": "r²SCAN, corrected for spin–orbit coupling", "program": "our DFT code", "structure_from": "r²SCAN", "spin_orbit_shift_from": {"formation energy": "r²SCAN+SOC in our DFT code"}, "values": {"formation energy": -1.858}, "vCPU_hours": 1.2, "longest_run": "Our DFT code, r²SCAN+SOC single point with band energies (48 atoms, 12 k-points, bands at 13 k-points): 4.5 min on 16 vCPUs (AMD EPYC)"}], "hybrid functionals": [{"method": "B3LYP", "program": "our DFT code", "values": {"formation energy": -1.914}, "volume_above_measured_percent": 4.1, "vCPU_hours": 2.8, "longest_run": "Our DFT code, B3LYP relaxation (48 atoms, 8 k-points, 8 steps): 3.6 min on 16 vCPUs (Intel Xeon)"}, {"method": "HSE06", "program": "our DFT code", "values": {"formation energy": -1.819}, "volume_above_measured_percent": 0.9, "vCPU_hours": 12, "longest_run": "Our DFT code, HSE06 relaxation (48 atoms, 8 k-points, 8 steps): 22 min on 16 vCPUs (AMD EPYC)"}, {"method": "HSE06", "program": "VASP 6.6.1", "values": {"formation energy": -1.818}, "volume_above_measured_percent": 0.9}, {"method": "HSE06+D3", "program": "our DFT code", "values": {"formation energy": -1.859}, "volume_above_measured_percent": -1.9, "vCPU_hours": 8.1, "longest_run": "Our DFT code, HSE06+D3 relaxation (48 atoms, 8 k-points, 8 steps): 13 min on 16 vCPUs (AMD EPYC)"}, {"method": "HSEsol", "program": "our DFT code", "values": {"formation energy": -1.886}, "volume_above_measured_percent": -2.1, "vCPU_hours": 12, "longest_run": "Our DFT code, HSEsol relaxation (48 atoms, 8 k-points, 9 steps): 27 min on 16 vCPUs (Intel Xeon)"}, {"method": "PBE0", "program": "our DFT code", "values": {"formation energy": -1.829}, "volume_above_measured_percent": 0.8, "vCPU_hours": 2.3, "longest_run": "Our DFT code, PBE0 relaxation (48 atoms, 8 k-points, 8 steps): 1.9 min on 16 vCPUs (AMD EPYC)"}, {"method": "r²SCAN0", "program": "our DFT code", "values": {"formation energy": -1.935}, "volume_above_measured_percent": -1.0, "vCPU_hours": 2.0, "longest_run": "Our DFT code, r²SCAN0 relaxation (48 atoms, 8 k-points, 9 steps): 2.3 min on 16 vCPUs (AMD EPYC)"}, {"method": "r²SCANh", "program": "our DFT code", "values": {"formation energy": -1.936}, "volume_above_measured_percent": -0.2, "vCPU_hours": 3.5, "longest_run": "Our DFT code, r²SCANh single point with band energies (48 atoms, 45 k-points, bands at 1 k-point): 3.0 min on 32 vCPUs (Intel Xeon)"}, {"method": "HSE06, corrected for spin–orbit coupling", "program": "our DFT code", "structure_from": "HSE06", "spin_orbit_shift_from": {"formation energy": "r²SCAN+SOC in our DFT code"}, "values": {"formation energy": -1.74}, "vCPU_hours": 23, "longest_run": "Our DFT code, HSE06+SOC single point (48 atoms, 8 k-points): 40 min on 32 vCPUs (Intel Xeon)"}]}, "without_a_value": [{"methods": ["AM05 in VASP"], "why": "It ran, and gave no value of this that we count. Its report says: Elemental O couldn't be calculated in AM05, so there is no formation energy."}, {"methods": ["r²SCAN-L in VASP"], "why": "Our set-up doesn't run it."}, {"methods": ["OFR2 in VASP"], "why": "Our set-up doesn't run it."}]}